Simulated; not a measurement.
{"formula": "Ba3Sr4Mg2", "space_group": "C2/m", "property": "electric field gradients and quadrupole couplings", "method": {"name": "r²SCAN", "program": "dft", "known_error": "In our tests on 74 crystals, none a known magnet or with a U, 83 quadrupole couplings lay typically 10% from the measured ones, but small ones can be far off, and in four salts with nearly degenerate d orbitals Fe's Mössbauer splittings were mostly 1.6 to 3 times too large."}, "notes": ["The gradients are for atoms at rest. Vzz is the tensor's principal value of largest size. A coupling is the size of eQVzz/h, for the isotope's tabulated quadrupole moment Q (Stone, IAEA, INDC(NDS)-0833, 2021). A site's number counts its element's sites in the structure's order."], "caution": "Some of these results are doubtful; see the notes after them.", "structure": {"cell": {"a": 15.573, "b": 6.35, "c": 9.636, "beta": 105.35}, "sites": [["Ba", "2a", 0, 0, 0], ["Ba", "4i", 0.4113, 0, 0.6508], ["Sr", "4i", 0.1388, 0, 0.6402], ["Sr", "4i", 0.3307, 0, 0.0372], ["Mg", "4i", 0.2172, 0, 0.3082]], "relaxed_in": "r²SCAN", "starting_structure": "a calculated one from the Alexandria database"}, "values": {"sites": {"Ba1": {"Vzz_1e21_V_per_m2": -5.98, "asymmetry": 0.42, "isotope": "137Ba", "quadrupole_coupling_size_MHz": 34.1, "highest_NQR_line_MHz": 17.6}, "Ba2": {"Vzz_1e21_V_per_m2": 3.03, "asymmetry": 0.28, "isotope": "137Ba", "quadrupole_coupling_size_MHz": 17.3, "highest_NQR_line_MHz": 8.77}, "Sr1": {"Vzz_1e21_V_per_m2": 0.65, "asymmetry": 0.31, "isotope": "87Sr", "quadrupole_coupling_size_MHz": 4.81, "highest_NQR_line_MHz": 0.796}, "Sr2": {"Vzz_1e21_V_per_m2": 1.98, "asymmetry": 0.76, "isotope": "87Sr", "quadrupole_coupling_size_MHz": 14.6, "highest_NQR_line_MHz": 2.32}, "Mg": {"Vzz_1e21_V_per_m2": -0.5, "asymmetry": 0.7, "Vzz_axis": "along b", "isotope": "25Mg", "quadrupole_coupling_size_MHz": 2.4, "highest_NQR_line_MHz": 0.666}}}, "ground_state": {"method": "r²SCAN", "program": "dft", "energy_above_hull_meV_per_atom": 51, "magnetic_order": "ferromagnetic", "kind_of_order_is_decided_in_this_method": false}, "notes_on_the_results": {"notes": ["The run for the nuclei lost most of the crystal's weak moments, so its values aren't those of the magnetic state.", "At Ba1, Ba2, Sr1 and Sr2, a coarser mesh of k-points may change the gradient by up to a quarter, or by 0.04 × 10²¹ V/m² where it is small.", "The remaining notes are on the crystal's structure and ground state.", "The magnetic order is undecided, since a rougher run with opposed spins, which are slight within the atomic spheres, ended near or below parallel spins and wasn't followed up. DFT often gives a metal weak moments that the real one lacks, so this one's may not be real."]}, "run_times": {"this_property": ["r²SCAN single point with electric field gradients, 2 runs (9 atoms, spin-polarised): 4.5 min (480 k-points) and 10 min (972 k-points) on 16 vCPUs (AMD EPYC)."]}}